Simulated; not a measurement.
{"title": "A matched pair for the selective deposition of Ru: RuO₄, with aniline as the inhibitor, on Ru(0001) and on SiOCH", "precursor": "RuO₄ [ruthenium tetroxide]", "inhibitor": "aniline", "co-reactant": "H₂ [hydrogen]", "series": ["Selective deposition: each precursor, after aniline, on two surfaces. The first is bare Ru(0001), and the second is methylated amorphous SiO₂ (a model of SiOCH), with 2.8 Si–CH₃ and 1.4 OH per nm²", "Selective deposition: RuO₄ [ruthenium tetroxide], after each inhibitor, on two surfaces. The first is bare Ru(0001), and the second is methylated amorphous SiO₂ (a model of SiOCH), with 2.8 Si–CH₃ and 1.4 OH per nm²"], "method": "Plane-wave PAW DFT, on periodic slabs. Learned potentials quenched any glass and proposed the poses and paths, and r²SCAN+rVV10 refined the lowest, so it gives the structures, bond lengths and charges. The other functionals' energies are single points on those structures, with hybrids only where the slab has a gap. A lower pose or path may exist, and only a few sorts of first reaction were searched. On a layer those were up to three sorts at what is left of the surface, and one attack on the inhibitor.", "known_errors": "Such calculations failed our test of whether they predict a measured selectivity. A kinetic rule, which we fixed beforehand, turned their energies into a call of growth on one surface, on the other, or with no selectivity. It was right for 22 of 50 published cases (44%), where always saying “no selectivity” is right for 25. Of the 25 selective cases it got 6 and had 3 backwards, and it called 9 of the other 25 selective. Where all the functionals agreed it was right for 19 of 38. On 24 further cases it got 11, as does that same guess. This tests the slabs, the energies and that rule together, and says nothing of any one energy's accuracy. The simpler comparisons of rates that are given here weren't tested themselves, and neither they nor the methods' agreement should be read as a forecast of whether or where a film grows. Each surface is one small, ideal patch, which is taken to stay as it is. A rate is that of the most reactive site that was found, however scarce, so a face with few such sites can seem as reactive as one with many. Steps, grain boundaries, dirt, later reactions, the precursor's decomposition in the gas and the growth of nuclei are left out, so a ratio of first steps' rates isn't a film's selectivity. This method's transition states missed our check against measurements: r²SCAN+rVV10 put 18 of 19, mostly of small molecules on silicon and metals, lower against the gas than experiments do, and was off by 0.38 eV on average (76% of their mean size, or 3.7 decades in a rate at 250 °C), and rev-vdW-DF2 by 0.30 eV (59%). A second check judged r²SCAN+rVV10's mean errors by pass marks that we fixed beforehand. Its measurements are mostly of small molecules, and its desorptions mostly of weakly bound ones, near 200 K. The 55 free-energy barriers to desorption from metals were 22% off, mostly too high, which passes, but is no better than guessing one value for all (rev-vdW-DF2 was 30% off, mostly too low, and misses). Without Au and Ag r²SCAN+rVV10's error is 32%, which would miss. The 31 on bare oxides and graphite were 18% off, which passes (rev-vdW-DF2 was 29% off, and misses). The 20 prefactors of desorption were 1.5 decades off, mostly too high, which only just passes, but is no better than guessing one value for all. The 16 free-energy barriers to a first reaction on metals were 26% off, mostly too low, which misses (rev-vdW-DF2 was 26% off, mostly too low, and misses). The 14 free-energy barriers to a layer's decomposition on metals were 51% off, mostly too high, which misses, and is no better than guessing one value for all (rev-vdW-DF2 was 50% off, and misses). The worst was four times too high, in a perfect layer that left its fragments no free site, and 3 more layers gave no value. The 10 chances that a precursor reacts at a collision were 4.2 decades off, too high in 8, which misses, and is no better than guessing one value for all (rev-vdW-DF2 was 4.0 decades off, too high in 8, and misses). About half of those references are our estimates from the dose that saturates a face, whereas the calculation is for its best site. The 12 chances that H₂ or CH₄ reacts at a collision with a metal were 1.6 decades off, too high in 12, which passes (rev-vdW-DF2 was 1.0 decades off, too high in 10, and passes). The 43 full layers' densities were 27% off, which misses. On metals the outcome was right for 42 of 43 molecules that react on heating, and 18 of 27 that leave whole, which misses. Another 5 of its slowest cases hadn't ended. No rate was checked for a precursor of Mo, Ru or Hf, on a native oxide, or for any precursor on a layer. The SiOCH slab may not be in its lowest form. ", "definitions": "Energies are electronic ones, in eV, with no zero-point term. A binding energy, a top and a reaction energy count from the surface and the molecule apart, and are negative where they lie lower. A reaction's top is its highest saddle, or what stands in for one, and its products may lie higher still. Its barrier is that top above the whole molecule's bound state, as it's given. No barrier was searched between that state and the gas or a path's start, so the desorption barrier is taken as the binding's size. A reaction's values are those of the site where its path was followed, and its product may lie lower at another. A table of the fastest reaction's rates takes each method's own fastest at each temperature. But on a layer each reaction's way in from the gas was followed too, and gives the top where it's the harder step. A layer's loss counts from the intact layer, with any co-reactant apart. It's that of one of the better-held molecules, so a weaker one may go sooner, and the last ones later. A method that has no value for it is given r²SCAN+rVV10's in the fates. Those and the uptakes are a freshly dosed layer's, before any co-reactant. A star marks what is bound to the surface, and ·H a molecule or ligand that has taken up a hydrogen.", "rates": {"about": "Rates are by transition-state theory, from each named method's energies on r²SCAN+rVV10's structures, with a value for each temperature. The spread is the range of the methods' logarithms. rev-vdW-DF2 and optB88-vdW are close kin, so their agreement shows little. Gases are ideal, with their translation, rigid rotation, symmetry number and spin. Calculated vibrations are r²SCAN+rVV10's harmonic ones, of the whole molecule and of the surface's light atoms that it engages. A small imaginary one counts as real, and any under 50 cm⁻¹ is raised to that. Vibrations from the clean face are r²SCAN+rVV10's harmonic ones for the same sort of state without the inhibitor, so they leave out any entropy that crowding takes. Estimated vibrations come from a rule of ours, which turns a gas's rigid motions into soft vibrations and is fitted to calculated ones, so their prefactors are only typical ones. On 919 calculated states, most of them outside that fit, it misses the free energy's thermal part by 12% on average (about 13-fold in a rate at 280 °C), and by far more with bulky ligands, so it's shifted to match a like calculated state where there is one. Every site is taken to cover 0.2 nm², to match the calculated one, to ignore its neighbours and to trap each molecule that strikes it while it's empty. Desorption follows from that by detailed balance. “At once” marks a constant over kT/h, about 10¹³ s⁻¹, where this theory fails and no spread is given. A reaction's rate is how fast an unreacted site is converted for good, if that were its only reaction. A product can fall back until its by-product leaves, or until a further step uses it up, which is assumed to take a second. Only the time that a site spends unreacted is counted, so a rate can exceed that step's. A reaction with no barrier, whose product lies below the bound molecule, is taken straight from the gas, with no wait as that molecule, so its rate is an upper limit. A layer's group that leaves as a molecule counts as lost only once it's in the gas. An H atom that splits off an arriving molecule on a metal is assumed not to return. The rate includes the wait for a molecule, so it can't exceed the collisions, and methods that all reach that limit may still differ on the barrier. Tunnelling, other conformers and a weakly bound molecule's free gliding are left out, so the spread isn't the whole error. These are single steps on an ideal face, and not rates of growth.", "celsius": [150, 250, 350], "pressures_Pa": {"precursor": 10, "inhibitor": 100, "co-reactant": 100}}, "surfaces": {"Ru(0001)": {"is": "bare Ru(0001)", "work_function_eV": {"r²SCAN+rVV10": 5.15}}, "SiOCH": {"is": "methylated amorphous SiO₂ (a model of SiOCH), with 2.8 Si–CH₃ and 1.4 OH per nm²", "note": "This is one patch of 1.5 nm² of one glass, whose sites differ from each other and from other patches'. It has strained small rings, and hollows about 5 Å deep. Its methyls are all on top, where a real low-k film also has them inside, and often pores.", "slab's_band_edges_from_the_vacuum_eV": {"r²SCAN+rVV10": {"highest_filled": -7.73, "lowest_empty": -1.43}, "HSE06-D3(BJ)": {"highest_filled": -8.57, "lowest_empty": -1.24}}}}, "precursor_on_the_clean_surfaces": {"Ru(0001)": {"cell": "1.01 nm², 64 atoms before the gas, 3×3 k-points and 540 eV", "doubts": ["Some of these results are doubtful; see the notes after them."], "whole_molecule": {"held_by": "9 bonds between its O and the face's Ru and 1 bond between its Ru and the face's Ru", "shortest_distances_Å": {"its O to the face's Ru": 2.13, "its Ru to the face's Ru": 2.78}, "its_most_stretched_bond": "Ru–O, by 17%", "bader_charge_of_the_bound_molecule_e": -1.9, "binding_energy_eV": {"r²SCAN+rVV10": -4.76, "rev-vdW-DF2": -4.09, "optB88-vdW": -4.15, "spread": "0.67 eV (14%)"}, "vibrations": "calculated", "desorption": {"log10_prefactor_per_second_at_250_C": 16.8, "log10_rate_constant_per_second": {"r²SCAN+rVV10": [-39.2, -28.5, -21.2], "rev-vdW-DF2": [-31.1, -21.9, -15.7], "optB88-vdW": [-31.9, -22.5, -16.2], "spread": [8.1, 6.6, 5.5]}}}, "fastest_reaction_by_r²SCAN+rVV10_at_250_C": {"equation": "RuO₄ → RuO₃* + O*", "doubts": ["Some of these results are doubtful; see the notes after them."], "sort": "scission of its Ru–O bond", "lengths_at_its_top_Å": {"Ru–O, parting": 2.31}, "bader_charge_of_the_gas's_atoms_at_its_end_e": -2.4, "barrier_eV": "Its top lies below the bound state that is given.", "top_eV": {"r²SCAN+rVV10": -5.26, "rev-vdW-DF2": -4.54, "optB88-vdW": -4.56, "spread": "0.72 eV (14%)"}, "reaction_energy_eV": {"r²SCAN+rVV10": -5.64, "rev-vdW-DF2": -4.83, "optB88-vdW": -4.86, "spread": "0.81 eV (14%)"}, "vibrations": "calculated", "notes_on_the_results": {"doubts": ["One of its bonds parts where no saddle was located, so its saddle is that of another stage.", "Its reaction energy is that of a lower form of the product, to which no way was calculated."]}}, "log10_rate_of_the_fastest_reaction_per_site_per_second": {"r²SCAN+rVV10": [4.3, 4.3, 4.2], "rev-vdW-DF2": [4.3, 4.3, 4.2], "optB88-vdW": [4.3, 4.3, 4.2], "spread": [0.0, 0.0, 0.0]}, "notes_on_the_results": {"doubts": ["The search for poses also met a reacted state (RuO₄ → RuO₂* + O* + O*) at about -6.7 eV in r²SCAN+rVV10, below the bound molecule and every product on the surface that is given. No path to it is given, so the molecule may be held more firmly than these values and rates suggest.", "One of its paths starts from a minimum at about -5.3 eV in r²SCAN+rVV10, which lies below the bound molecule but wasn't counted as whole. A molecule that settles there is held more firmly, and may face higher barriers, than is given."]}}, "SiOCH": {"cell": "1.45 nm², 109 atoms before the gas, 1×1 k-points and 540 eV", "doubts": ["Some of these results are doubtful; see the notes after them."], "whole_molecule": {"held_by": "1 hydrogen bond between its O and the face's H", "shortest_distances_Å": {"its O to the face's H": 2.04}, "bader_charge_of_the_bound_molecule_e": -0.03, "binding_energy_eV": {"r²SCAN+rVV10": -0.6, "rev-vdW-DF2": -0.48, "optB88-vdW": -0.69, "HSE06-D3(BJ)": -0.7, "ωB97M-V": -0.58, "spread": "0.22 eV (37%)"}, "vibrations": "calculated", "desorption": {"log10_prefactor_per_second_at_250_C": 15.4, "log10_rate_constant_per_second": {"r²SCAN+rVV10": [9.5, 10.7, 11.4], "rev-vdW-DF2": [11.0, 11.9, 12.5], "optB88-vdW": [8.5, 9.8, 10.7], "HSE06-D3(BJ)": [8.4, 9.8, 10.6], "ωB97M-V": [9.8, 10.9, 11.6], "spread": [2.6, 2.1, 1.9]}}}, "fastest_reaction_by_r²SCAN+rVV10_at_250_C": {"equation": "C–H* + RuO₄ → C–(RuO₄·H)*", "doubts": ["Some of these results are doubtful; see the notes after them."], "sort": "addition of the face's C–H to two of its oxo ligands", "lengths_at_its_top_Å": {"C–H, parting": 1.49, "H–O, forming": 1.12, "O–C, forming": 2.27}, "bader_charge_of_the_gas's_atoms_at_its_end_e": -1.21, "barrier_eV": {"r²SCAN+rVV10": 1.39, "rev-vdW-DF2": 1.3, "optB88-vdW": 1.37, "HSE06-D3(BJ)": 1.3, "ωB97M-V": 1.37, "spread": "0.09 eV (6%)"}, "top_eV": {"r²SCAN+rVV10": 0.78, "rev-vdW-DF2": 0.83, "optB88-vdW": 0.68, "HSE06-D3(BJ)": 0.6, "ωB97M-V": 0.79, "spread": "0.23 eV (29%)"}, "reaction_energy_eV": {"r²SCAN+rVV10": -1.36, "rev-vdW-DF2": -1.07, "optB88-vdW": -1.23, "HSE06-D3(BJ)": -2.16, "ωB97M-V": -2.54, "spread": "1.47 eV (108%)"}, "vibrations": "calculated", "log10_prefactor_per_second_at_250_C": 11.5, "notes_on_the_results": {"doubts": ["Its reaction energy is that of a lower form of the product, to which no way was calculated."]}}, "log10_rate_of_the_fastest_reaction_per_site_per_second": {"r²SCAN+rVV10": [-8.9, -7.2, -6.0], "rev-vdW-DF2": [-9.5, -7.7, -6.4], "optB88-vdW": [-7.7, -6.3, -5.2], "HSE06-D3(BJ)": [-6.7, -5.4, -4.5], "ωB97M-V": [-9.0, -7.3, -6.1], "spread": [2.8, 2.3, 1.9]}, "other_reactions": [{"equation": "O–H* + RuO₄ → O–RuO₃(OH)*", "r²SCAN+rVV10": {"top_eV": 0.74, "reaction_energy_eV": 0.54}, "notes_on_the_results": {"doubts": ["At 250 °C its product mostly falls back."]}}], "notes_on_the_results": {"doubts": ["The search for poses also met a reacted state at about -1.7 eV in r²SCAN+rVV10, below the bound molecule and every product on the surface that is given. No path to it is given, so the molecule may be held more firmly than these values and rates suggest."]}}}, "inhibitor_on_the_clean_surfaces": {"Ru(0001)": {"cell": "1.01 nm², 64 atoms before the gas, 3×3 k-points and 510 eV", "whole_molecule": {"held_by": "3 bonds between its C and the face's Ru and 1 bond between its N and the face's Ru", "shortest_distances_Å": {"its C to the face's Ru": 2.15, "its N to the face's Ru": 2.21}, "its_most_stretched_bond": "C–C, by 4%", "bader_charge_of_the_bound_molecule_e": -0.29, "binding_energy_eV": {"r²SCAN+rVV10": -3.48, "rev-vdW-DF2": -3.03, "optB88-vdW": -2.75, "spread": "0.73 eV (21%)"}, "vibrations": "calculated", "desorption": {"log10_prefactor_per_second_at_250_C": 19.0, "log10_rate_constant_per_second": {"r²SCAN+rVV10": [-22.2, -14.3, -8.9], "rev-vdW-DF2": [-16.8, -10.0, -5.3], "optB88-vdW": [-13.5, -7.2, -3.0], "spread": [8.7, 7.1, 5.9]}}}, "fastest_reaction_by_r²SCAN+rVV10_at_250_C": {"equation": "aniline → NHPh* + H*, by N–H scission", "doubts": ["Some of these results are doubtful; see the notes after them."], "sort": "scission of its N–H bond", "lengths_at_its_top_Å": {"N–H, parting": 1.45}, "bader_charge_of_the_gas's_atoms_at_its_end_e": -1.01, "barrier_eV": {"r²SCAN+rVV10": 0.95, "rev-vdW-DF2": 0.91, "optB88-vdW": 0.94, "spread": "0.04 eV (4%)"}, "top_eV": {"r²SCAN+rVV10": -2.53, "rev-vdW-DF2": -2.12, "optB88-vdW": -1.8, "spread": "0.73 eV (29%)"}, "vibrations": "calculated and estimated", "log10_prefactor_per_second_at_250_C": 13.3, "notes_on_the_results": {"doubts": ["By r²SCAN+rVV10 at 250 °C its H could return within a second, so its rate holds only if that H is carried off.", "Its reaction energy is that of a lower form of the product, to which no way was calculated."]}}, "log10_rate_of_the_fastest_reaction_per_site_per_second": {"r²SCAN+rVV10": [4.1, 5.3, 5.3], "rev-vdW-DF2": [4.6, 5.3, 5.3], "optB88-vdW": [4.2, 5.3, 5.3], "spread": [0.5, 0.0, 0.0]}, "other_reactions": [{"equation": "aniline → C₆H₆N* + H*, by C–H scission", "r²SCAN+rVV10": {"top_eV": -2.55}}]}, "SiOCH": {"cell": "1.45 nm², 109 atoms before the gas, 1×1 k-points and 540 eV", "whole_molecule": {"held_by": "1 hydrogen bond between its N and the face's H and 1 hydrogen bond between its H and the face's O", "shortest_distances_Å": {"its N to the face's H": 1.87, "its H to the face's O": 2.24}, "bader_charge_of_the_bound_molecule_e": 0.06, "binding_energy_eV": {"r²SCAN+rVV10": -0.93, "rev-vdW-DF2": -0.91, "optB88-vdW": -1.13, "HSE06-D3(BJ)": -1.05, "ωB97M-V": -0.98, "spread": "0.22 eV (24%)"}, "vibrations": "calculated", "desorption": {"log10_prefactor_per_second_at_250_C": 17.6, "log10_rate_constant_per_second": {"r²SCAN+rVV10": [7.8, 9.7, 10.9], "rev-vdW-DF2": [8.1, 9.9, 11.1], "optB88-vdW": [5.4, 7.8, 9.3], "HSE06-D3(BJ)": [6.3, 8.5, 9.9], "ωB97M-V": [7.2, 9.2, 10.5], "spread": [2.7, 2.1, 1.8]}}}, "fastest_reaction_by_r²SCAN+rVV10_at_250_C": {"equation": "aniline → NHPh* + H*, by N–H scission, opening one of the face's Si–O bonds", "doubts": ["Some of these results are doubtful; see the notes after them."], "sort": "scission of its N–H bond", "lengths_at_its_top_Å": {"N–H, parting": 1.48, "O–Si, parting": 1.95, "H–O, forming": 1.08, "N–Si, forming": 1.84}, "bader_charge_of_the_gas's_atoms_at_its_end_e": -0.11, "barrier_eV": {"r²SCAN+rVV10": 1.51, "rev-vdW-DF2": 1.56, "optB88-vdW": 1.6, "HSE06-D3(BJ)": 1.48, "ωB97M-V": 1.52, "spread": "0.12 eV (8%)"}, "top_eV": {"r²SCAN+rVV10": 0.58, "rev-vdW-DF2": 0.65, "optB88-vdW": 0.48, "HSE06-D3(BJ)": 0.43, "ωB97M-V": 0.53, "spread": "0.22 eV (38%)"}, "vibrations": "calculated", "log10_prefactor_per_second_at_250_C": 12.2, "notes_on_the_results": {"doubts": ["By r²SCAN+rVV10 at 250 °C its product mostly falls back, so its rate rests on the assumed further step, and would be higher if that is quicker."]}}, "log10_rate_of_the_fastest_reaction_per_site_per_second": {"r²SCAN+rVV10": [-7.3, -8.1, -7.2], "rev-vdW-DF2": [-9.6, -8.7, -7.4], "optB88-vdW": [-7.5, -7.0, -5.9], "HSE06-D3(BJ)": [-6.1, -7.3, -6.7], "ωB97M-V": [-6.7, -7.5, -7.1], "spread": [3.5, 1.7, 1.5]}, "other_reactions": [{"equation": "OH* + aniline → NHPh* + H₂O", "r²SCAN+rVV10": {"top_eV": 0.83, "reaction_energy_with_the_by_product_in_the_gas_eV": 0.24}}]}}, "inhibitor_layers": {"Ru(0001)": {"form": "a layer of C₆H₆N from aniline, held by N–Ru and C–Ru bonds (aniline → C₆H₆N* + ½ H₂)", "molecules_in_the_cell": 3, "molecules_per_nm2": 1.9, "height_Å": 2.6, "bonds_to_the_face": {"N–Ru": {"for_each_molecule": 1.0, "mean_Å": 2.14}, "C–Ru": {"for_each_molecule": 4.7, "mean_Å": 2.28}}, "share_of_the_face_hidden_from_above": 0.74, "widest_opening_from_above_Å": 3.6, "widest_opening_with_one_missing_Å": 6.8, "energy_of_adding_the_first_eV": {"r²SCAN+rVV10": -2.85, "rev-vdW-DF2": -2.47, "optB88-vdW": -2.26, "spread": "0.59 eV (21%)"}, "loss_by_H₂": {"equation": "C₆H₆N* + H₂ → aniline + H*", "doubts": ["Some of these results are doubtful; see the notes after them."], "top_eV": {"rev-vdW-DF2": -0.07, "optB88-vdW": 0.04}, "note": "In r²SCAN+rVV10 its top is crossed far faster than this, and the rate is set by the escape of what leaves.", "reaction_energy_with_the_by_product_adsorbed_eV": {"rev-vdW-DF2": -0.86, "optB88-vdW": -0.77}, "reaction_energy_with_the_by_product_in_the_gas_eV": {"r²SCAN+rVV10": 1.84, "rev-vdW-DF2": 1.58, "optB88-vdW": 1.45, "spread": "0.39 eV (21%)"}, "vibrations": "calculated", "log10_rate_per_molecule_per_second": {"r²SCAN+rVV10": [-14.5, -9.3, -6.3], "rev-vdW-DF2": [-10.7, -6.8, -4.2], "optB88-vdW": [-9.2, -5.6, -3.2], "spread": [5.3, 3.7, 3.1]}, "notes_on_the_results": {"doubts": ["The layer is crowded, in that its weakest molecule gains 0.5 eV less than a lone one in r²SCAN+rVV10. Any one molecule's loss can relieve that, so a fast loss may only thin the layer."]}}}, "SiOCH": {"form": "a layer of C₆H₆N and H from aniline, held by N–Si bonds, in which each molecule has opened one of the face's own bonds (aniline → C₆H₆N* + H*)", "doubts": ["Some of these results are doubtful; see the notes after them."], "height_Å": 5.3, "bonds_to_the_face": {"N–Si": {"for_each_molecule": 1.0, "mean_Å": 1.73}}, "hydrogen_bonds": {"the face's O–H to its N": {"for_each_molecule": 0.2, "mean_Å": 1.81}}, "share_of_the_face_hidden_from_above": 0.88, "widest_opening_from_above_Å": 2.2, "widest_opening_with_one_missing_Å": 3.1, "face's_protons_left_in_the_cell": {"O–H": 8}, "energy_of_adding_the_first_eV": {"r²SCAN+rVV10": -0.95, "rev-vdW-DF2": -0.88, "optB88-vdW": -1.04, "HSE06-D3(BJ)": -1.04, "ωB97M-V": -0.98, "spread": "0.16 eV (17%)"}, "notes_on_the_results": {"doubts": ["By r²SCAN+rVV10 this form wouldn't be taken up in 100 s at 100 Pa and then stay for a second, between 100 and 300 °C, so the layer may not form.", "Its first molecule's energy is -0.95 eV in r²SCAN+rVV10, where the separate calculation of its reactions on the clean face gave -0.54, at another site or in another pose or cell.", "The layer with a hole lies 0.5 eV above the best packing of as many molecules, and one of its face's atoms is 3.3 Å from its place on the clean face. So the hole may be more reactive than a site that was never filled."]}}}, "precursor_on_a_full_layer": {"Ru(0001)": {"cell": "1.57 nm², with 139 atoms in the slab and its layer, 2×2 k-points and a cutoff of 540 eV", "not_searched": ["No further reaction was searched, since in the learned potential the precursor reacts freely with the face itself."], "whole_molecule": {"held_by": "bonding of its O to the face's Ru, bonding of its Ru to the face's Ru and hydrogen bonding of its O to an inhibitor's H", "shortest_distances_Å": {"its O to the face's Ru": 1.93}, "height_of_its_Ru_above_the_undisturbed_layer's_highest_heavy_atom_Å": 0.3, "bader_charge_of_the_bound_molecule_e": -1.76, "binding_energy_eV": {"r²SCAN+rVV10": -4.75, "rev-vdW-DF2": -4.12, "optB88-vdW": -4.22, "spread": "0.63 eV (13%)"}, "vibrations": "estimated", "desorption": {"log10_prefactor_per_second_at_250_C": 17.2, "log10_rate_constant_per_second": {"r²SCAN+rVV10": [-38.8, -28.1, -20.8], "rev-vdW-DF2": [-31.3, -22.0, -15.7], "optB88-vdW": [-32.5, -22.9, -16.5], "spread": [7.5, 6.1, 5.1]}}}, "fastest_reaction_by_r²SCAN+rVV10_at_250_C": {"equation": "RuO₄ → RuO₃* + O*", "doubts": ["Some of these results are doubtful; see the notes after them."], "sort": "scission of its Ru–O bond", "reaction_energy_eV": {"r²SCAN+rVV10": -6.0, "rev-vdW-DF2": -5.26, "optB88-vdW": -5.32, "spread": "0.74 eV (12%)"}, "vibrations": "from the clean face and estimated", "notes_on_the_results": {"doubts": ["No barrier was found on the path to its product, so its rate is an upper limit.", "That nothing hinders its way from the gas is the learned potential's finding alone."]}}, "log10_rate_of_the_fastest_reaction_per_site_per_second": {"r²SCAN+rVV10": [4.3, 4.3, 4.2], "rev-vdW-DF2": [4.3, 4.3, 4.2], "optB88-vdW": [4.3, 4.3, 4.2], "spread": [0.0, 0.0, 0.0]}, "other_reactions": [{"equation": "RuO₄ → its products* (Ru–O parted)", "doubts": ["Some of these results are doubtful; see the notes after them."], "r²SCAN+rVV10": {"reaction_energy_eV": -6.0}, "notes_on_the_results": {"doubts": ["No barrier was found.", "That nothing hinders its way from the gas is the learned potential's finding alone."]}}]}, "SiOCH": "It wasn't calculated, since this layer isn't shown to stay at any of these temperatures, by any of the methods."}, "precursor_on_a_layer_with_one_molecule_missing": {"Ru(0001)": {"cell": "1.57 nm², with 126 atoms in the slab and its layer, 2×2 k-points and a cutoff of 540 eV", "not_searched": ["No further reaction was searched, since in the learned potential the precursor reacts freely with the face itself."], "whole_molecule": {"held_by": "bonding of its O to the face's Ru and hydrogen bonding of its O to an inhibitor's H", "shortest_distances_Å": {"its O to the face's Ru": 1.95}, "height_of_its_Ru_above_the_undisturbed_layer's_highest_heavy_atom_Å": 0.6, "bader_charge_of_the_bound_molecule_e": -1.47, "binding_energy_eV": {"r²SCAN+rVV10": -4.7, "rev-vdW-DF2": -4.11, "optB88-vdW": -4.22, "spread": "0.59 eV (13%)"}, "vibrations": "estimated", "desorption": {"log10_prefactor_per_second_at_250_C": 17.7, "log10_rate_constant_per_second": {"r²SCAN+rVV10": [-38.1, -27.4, -20.2], "rev-vdW-DF2": [-31.1, -21.7, -15.4], "optB88-vdW": [-32.4, -22.8, -16.3], "spread": [7.0, 5.7, 4.8]}}}, "fastest_reaction_by_r²SCAN+rVV10_at_250_C": {"equation": "RuO₄ → its products* (Ru–O parted)", "doubts": ["Some of these results are doubtful; see the notes after them."], "sort": "the reaction of a pose as DFT relaxed it", "reaction_energy_eV": {"r²SCAN+rVV10": -5.93, "rev-vdW-DF2": -5.2, "optB88-vdW": -5.23, "spread": "0.73 eV (12%)"}, "vibrations": "estimated", "notes_on_the_results": {"doubts": ["No barrier was found on the path to its product, so its rate is an upper limit.", "That nothing hinders its way from the gas is the learned potential's finding alone."]}}, "log10_rate_of_the_fastest_reaction_per_site_per_second": {"r²SCAN+rVV10": [4.3, 4.3, 4.2], "rev-vdW-DF2": [4.3, 4.3, 4.2], "optB88-vdW": [4.3, 4.3, 4.2], "spread": [0.0, 0.0, 0.0]}, "other_reactions": [{"equation": "RuO₄ → RuO₃* + O*", "doubts": ["Some of these results are doubtful; see the notes after them."], "r²SCAN+rVV10": {"top_eV": -5.36, "reaction_energy_eV": -5.56}, "notes_on_the_results": {"doubts": ["Its saddle wasn't followed down to the reactants and the products."]}}]}, "SiOCH": "It wasn't calculated, since this layer isn't shown to stay at any of these temperatures, by any of the methods."}, "comparison": {"about": "These are calculated steps on ideal slabs, and no forecast of whether or where a film grows, even where the methods agree. A rule that we built on such steps called 22 of 50 published cases of selective deposition rightly (44%), where always saying “no selectivity” gets 25. What follows comes from the same states as the rates above. The precursor's uptake is how often an empty site gains it for at least a second. Where the bound molecule stays that long, every collision is assumed to count, less any that a calculated saddle before that state turns back. Otherwise it's the collisions times the chance of its likeliest reaction that leaves its central atom there. It has a range where a product can fall back or carry that atom off, or where the whole molecule, if it ignored its neighbours, would fill most sites but leaves within a second, as the further step that uses that state up takes a second or no time. Where r²SCAN+rVV10 has a by-product leave within that second, its calculated exit is the further step, and gives no range. By our own criterion the inhibitor stays where a lone molecule takes the layer's form within 100 s at 100 Pa, and then can't return to the gas within a second. A form that loses an H to a metal, or an acidic one to a bare metallic nitride's N or a metal's adsorbed O (whose hop to the metal is assumed), stays instead unless it's over 0.2 eV uphill in free energy, with that H adsorbed or gone as H₂ at 0.1 Pa, and always where we lack the H's energy. The layer is then taken to be complete, unless heat removes one of its molecules, or takes one over the top of a scission on a metal (other than a β hydrogen's), within a second, which may only thin it, and the precursor then has no rate. Nor has it where a form that wouldn't last crosses such a top, or loses one of two fragments other than H, sooner than it returns to the gas. Otherwise, where no form stays the surface is taken to be clean, though a few molecules may still break there, and where only another form does, whose layer wasn't calculated, the precursor has no rate. A layer is full by our own cut-off on what a further molecule gains, and a missing molecule's site is as it was before the inhibitor came. Further bonds, cross-links and reactions of a molecule's leftover ligands are left out, and only a few sorts of loss were searched. A form that has given off a by-product is assumed not to return, though on a hydroxylated oxide it might, by taking a neighbouring OH's proton.", "the_inhibitor's_fate": {"Ru(0001)": {"note": "These leave out its decomposition, which has no calculated rate.", "r²SCAN+rVV10": ["stays unless it decomposes", "stays unless it decomposes", "stays unless it decomposes"], "rev-vdW-DF2": ["stays unless it decomposes", "stays unless it decomposes", "stays unless it decomposes"], "optB88-vdW": ["stays unless it decomposes", "stays unless it decomposes", "stays unless it decomposes"]}, "SiOCH": {"r²SCAN+rVV10": ["doesn't stay by the paths that were found", "doesn't stay by the paths that were found", "doesn't stay"], "rev-vdW-DF2": ["doesn't stay by the paths that were found", "doesn't stay by the paths that were found", "doesn't stay"], "optB88-vdW": ["doesn't stay by the paths that were found", "doesn't stay by the paths that were found", "doesn't stay"], "HSE06-D3(BJ)": ["doesn't stay by the paths that were found", "doesn't stay by the paths that were found", "doesn't stay"], "ωB97M-V": ["doesn't stay by the paths that were found", "doesn't stay by the paths that were found", "doesn't stay"]}}, "log10_of_the_precursor's_uptake_on_Ru(0001)_over_that_on_SiOCH": {"without the inhibitor": {"r²SCAN+rVV10": [13.2, 11.5, 10.2], "rev-vdW-DF2": [13.8, 11.9, 10.6], "optB88-vdW": [12.0, 10.5, 9.5], "spread": [1.8, 1.4, 1.1]}}, "at_250_C": {"the inhibitor": "By r²SCAN+rVV10, on Ru(0001) the inhibitor stays unless it decomposes, and on SiOCH it doesn't stay by the paths that were found. On Ru(0001) one more molecule would still lower the free energy, by about 0.2 eV, so a real layer may be denser, and may block better. On Ru(0001) no rate is given for the layer's loss by heat. The film's own surface is like Ru(0001), so in this model further doses of the inhibitor would fare on the film as they do there.", "without the inhibitor": "By r²SCAN+rVV10, on Ru(0001) the precursor binds by 4.8 eV and stays, and is assumed to be taken up at every collision, which is an upper limit, as any barrier on its way in is left out. On SiOCH the precursor is taken up by reacting (C–H* + RuO₄ → C–(RuO₄·H)*), at about 10^-7 s⁻¹. On SiOCH a reaction whose path wasn't found could be faster. Its calculated uptake is at least tenfold faster on Ru(0001) by all 3 methods."}}, "run_times": {"about": "Measured hours of all the calculations that this pair draws on, most of which other records share. A card is a GPU.", "programs": ["dft", "dft", "PET-MAD-S 1.6.0", "simple-dftd3 1.7"], "r²SCAN+rVV10": {"core_hours": 963.1}, "rev-vdW-DF2": {"core_hours": 130.72}, "optB88-vdW": {"core_hours": 136.66}, "HSE06-D3(BJ)": {"core_hours": 0.18, "card_hours": 0.12}, "ωB97M-V": {"core_hours": 0.44, "card_hours": 0.25}, "searches, and other runs": {"core_hours": 391.29, "card_hours": 0.19}}}